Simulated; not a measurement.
{"formula": "Y2Ni4PtGe3", "space_group": "P-4m2", "property": "Bader charges", "method": {"name": "r²SCAN, with Bader's analysis of the density", "program": "our DFT code", "known_error": "In our tests on over 100 crystals, our DFT code's and VASP's mean charges of an element differed by 0.01 e in the median, and by about 0.3 e at most, in perchlorates, where our DFT code's match a calculation with all the electrons."}, "notes": ["Sites are numbered by element in the order of the structure's list, and are given only where an element's atoms differ by 0.05 e or more.", "A Bader charge is not an oxidation state: in a salt it's usually smaller, and in an alloy it also counts how the atoms share the space.", "Our own script averages the atoms' charges, and gives any maximum of the density on a bond between two like atoms of a non-metal or metalloid to those atoms.", "Electrons between the atoms, as in an electride, count as an atom's unless the density has a maximum there.", "The values leave out spin–orbit coupling."], "values": {"mean_charges_e": {"Y": 1.79, "Ni": -0.39, "Pt": -1.01, "Ge": -0.33}, "charges_of_unlike_sites_e": {"Ni1": -0.35, "Ni2": -0.35, "Ni3": -0.44, "Ge1": -0.09, "Ge2": -0.45}, "mean_basin_volumes_Å3": {"Y": 14.8, "Ni": 14.2, "Pt": 21.0, "Ge": 17.4}}, "structure": {"cell": {"a": 4.002, "c": 9.948}, "sites": [["Y", "2g", 0, 0.5, 0.2506], ["Ni", "1a", 0, 0, 0], ["Ni", "1b", 0.5, 0.5, 0], ["Ni", "2g", 0, 0.5, 0.6436], ["Pt", "1c", 0.5, 0.5, 0.5], ["Ge", "1d", 0, 0, 0.5], ["Ge", "2g", 0, 0.5, 0.8742]], "relaxed_in": "r²SCAN", "starting_structure": "a calculated one from the Alexandria database"}, "ground_state": {"method": "r²SCAN", "program": "our DFT code", "energy_above_hull_meV_per_atom": 72, "magnetic_order": "none"}, "run_times": {"this_property": ["Our DFT code, r²SCAN single point with Bader charges (10 atoms, 576 k-points): 42 s on 4 vCPUs (AMD EPYC)."]}}